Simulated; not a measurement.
{"subject": "Diffusion of one Mo adatom on Si(100)-(2×1), with one H on each dimer atom", "series": ["Adatoms on Si(100)-(2×1), with one H on each dimer atom, in which the adatom changes"], "substrate": "The cell has H₂₄Si₅₆ and one adatom, in 10.87 × 10.87 Å at 90°, and is 25.8 Å high. The slab was cut from the bulk crystal, with 7 atomic layers and an H-capped back. The lowest 2 layers and their H are held. Its lattice constants are r²SCAN+rVV10's. This is the flat monohydride, whereas a wafer that was last cleaned in HF is rougher and richer in H. The clean slab was relaxed in each semilocal method, also from one random shake, which found nothing lower by over 0.02 eV.", "method": {"r²SCAN+rVV10": "Plane-wave PAW in the DFT code, with a cutoff of 510 eV (the middle of a smooth one), 2 × 2 k-points shifted off Γ, Gaussian smearing of 0.01 eV extrapolated to zero, and a dipole correction. Spin is collinear, with a free moment. Each site and saddle is converged to 0.03 eV/Å on DFT's own forces, and each saddle's DFT curvature along its path is negative or nearly zero, unless a doubt says otherwise. Forces had an SCF tolerance of 1e-6 eV an atom, which is looser than the default. Each energy had the default, and the program's search for lower electronic states.", "rev-vdW-DF2": "Converged in the same way in the same cell, with a cutoff of 510 eV. Its points began at r²SCAN+rVV10's, and it had no search of its own for other sites or paths.", "PBEsol": "Converged in the same way in the same cell, with a cutoff of 510 eV. Its points began at r²SCAN+rVV10's, and it had no search of its own for other sites or paths.", "HSE06+D3(BJ)": "Single points on r²SCAN+rVV10's structures, at 510 eV, with the search for lower electronic states. D3 has its published weights, under which its coefficients can jump along a path, so the barriers are HSE06's without it. Only each route's highest saddle was repeated.", "search": "The learned potential PET-MAD-S v1.6.0 and then PET-OMat-S v1.0.0, corrected to this case's 696 r²SCAN+rVV10 points, proposed the structures. From 15 unlike places it found 40 sites and traced 141 paths between sites. Exchange with the surface's atoms isn't covered. Every energy here is DFT's, but which sites a saddle joins, and the stability of each point in other directions, rest on that corrected potential. Routes that stop at a minimum beneath the surface weren't sought.", "left_out": "The energies have no zero-point or thermal part, and no spin–orbit coupling. The cell is neutral, and the surface has no defects but those named."}, "known_errors": ["Against 87 measured barriers on flat faces, mostly of metals, r²SCAN+rVV10's median error is 26% (0.08 eV), more often too high than too low, which misses our mark of 20%. Between cases that share an adatom or a substrate and differ by over 0.1 eV, it has the right order in 169 of 186 pairs, with a mean error of 47% of the mean difference. The measurements have errors too, and those of different laboratories sometimes differ severalfold. Only 9 of them aren't on metals (Ge(001), Si(001), TiO2(110), graphene), and there the median error is 31% (0.09 eV), or 26% in PBEsol.", "Against 26 measured adsorption energies of metal atoms, nearly all on metals, r²SCAN+rVV10's median error is 26% (0.53 eV; always guessing the measured median gives 15%), and it binds too strongly in 21. That misses our mark of 10%.", "A harder search from other starts, begun on another potential, was made for 19 random cases of this sort (4 slower ones, on the less symmetric faces above all, had not ended, and may do worse). It changed 1 of 18 barriers by over 0.03 eV (+0.12 eV), and 3 more had a value in only one of the searches. Rearranged structures are only met by chance, and it met one over 0.1 eV below the usual search's lowest in 4 of those cases. In one its lowest site was 0.1 eV (3%) lower.", "Thicker or wider slabs of this sort weren't tried with an adatom."], "meanings": "An adsorption energy is from the clean slab and the free atom, and is negative where the atom binds. A barrier for hopping is the highest saddle on the lowest route that was found from the adatom's lowest site to a copy of it, less that site's energy. A structure counts as rearranged, and not as a site, if an atom of the slab has left its place, or if the adatom lies over 2 Å below where it would touch the slab from above (by covalent radii). Hydrogen isn't counted in that height, and at a site the hydrogens may have turned, and one may have left its atom, by up to 4.2 Å.", "doubts": ["Some of these results are doubtful; see the notes after them."], "energies_eV": {"barrier for hopping, in the easiest direction": {"r²SCAN+rVV10": 1.106, "rev-vdW-DF2": 1.195, "PBEsol": 1.47, "HSE06": 0.89}, "barrier for hopping, in any other direction": {"r²SCAN+rVV10": 1.196, "rev-vdW-DF2": 1.439, "PBEsol": 1.774, "HSE06": 1.117}, "adsorption energy": {"r²SCAN+rVV10": -2.638, "rev-vdW-DF2": -3.341, "PBEsol": -4.081, "HSE06+D3(BJ)": -2.668}, "adsorption energy in a structure with a surface bond to H opened": {"r²SCAN+rVV10": -1.683, "rev-vdW-DF2": -2.052, "PBEsol": -2.377}, "adsorption energy in the rearranged structure": {"r²SCAN+rVV10": -3.42}}, "agreement_between_methods": ["The barrier for hopping spans 0.580 eV among these 4 methods, or 50% of their mean size.", "The adsorption energy spans 1.443 eV among these 4 methods, or 45% of their mean size.", "The adsorption energy in a structure with a surface bond to H opened spans 0.694 eV among these 3 methods, or 34% of their mean size.", "In rev-vdW-DF2 and PBEsol the saddle that is given here for another direction is the lower one, so there it gives the easiest direction's barrier.", "They agree on the sign of each energy that more than one of them gives."], "routes_in_r²SCAN+rVV10": {"barrier for hopping, in the easiest direction": "The route runs along the dimer rows. On the corrected potential the route has 3 moves, of 1.1, 2.5 and 1.1 Å, and advances by (2.7, 2.7) Å.", "barrier for hopping, in any other direction": "The route runs across the dimer rows. On the corrected potential the route has 20 moves, of 1.1, 0.7, 2.4, 0.2, 1.3, 0.4, 0.4, 0.1, 0.4, 0.1, 0.1, 0.4, 0.1, 0.4, 0.4, 1.3, 0.2, 2.4, 0.7 and 1.1 Å, and advances by (5.4, -5.4) Å. A move of under 0.3 Å is the surface's own rearrangement, such as a dimer's flip. At its highest saddle it is mostly the surface's atoms that move."}, "sites_and_saddles_in_r²SCAN+rVV10": {"lowest site": {"nearest_neighbours_A": "2 Si at 2.41, 1 Si at 2.74, 6 Si at 2.80", "height_over_the_clean_slab's_outermost_atom_A": -2.56, "most_displaced_atom_of_the_slab": "H, by 0.12 Å", "adatom's_Bader_charge_e": 0.25, "adatom's_Hirshfeld_moment_muB": 0.0, "highest_filled_and_lowest_empty_level_at_the_sampled_k_points_from_the_vacuum_eV": {"r²SCAN+rVV10": [-4.5, -3.87], "HSE06+D3(BJ)": [-4.66, -3.54]}, "atoms_around_the_adatom_A": "Mo 0.00 0.00 0.00; Si -1.39 -1.39 -1.39; Si 1.39 1.39 -1.39; Si 0.00 0.00 -2.74; Si -1.80 1.80 1.15; Si 1.80 -1.80 1.15; Si -2.80 0.03 -0.05; Si -0.03 2.80 -0.05; Si 0.03 -2.80 -0.05; Si 2.80 -0.03 -0.05; H 1.47 -1.47 2.57; H -1.47 1.47 2.57"}, "saddle of the hop in the easiest direction": {"energy_over_the_lowest_site_eV": 1.106, "nearest_neighbours_A": "3 Si at 2.43", "height_over_the_clean_slab's_outermost_atom_A": -1.52, "most_displaced_atom_of_the_slab": "Si, by 0.18 Å", "adatom's_Hirshfeld_moment_muB": 3.04, "cell's_moment_muB": 4.0, "highest_filled_and_lowest_empty_level_at_the_sampled_k_points_from_the_vacuum_eV": {"r²SCAN+rVV10": [-4.24, -3.41], "HSE06+D3(BJ)": [-4.42, -3.21]}, "adatom's_rough_share_of_the_motion_along_the_path": 0.93, "atoms_around_the_adatom_A": "Mo 0.00 0.00 0.00; Si -1.57 1.54 -1.02; Si 1.54 -1.57 -1.02; Si -0.01 -0.01 -2.43; H -0.20 2.92 1.59; H 2.92 -0.20 1.59; H -2.94 0.18 1.59; H 0.18 -2.95 1.59; Si -0.58 3.31 0.19; Si 3.31 -0.58 0.19; Si -3.33 0.56 0.19; Si 0.56 -3.33 0.19"}, "saddle of the hop in another direction": {"energy_over_the_lowest_site_eV": 1.196, "nearest_neighbours_A": "1 H at 1.70, 1 Si at 2.38, 1 Si at 2.47, 1 Si at 2.48, 1 H at 2.51, 1 Si at 2.62", "height_over_the_clean_slab's_outermost_atom_A": -0.5, "most_displaced_atom_of_the_slab": "H, by 2.99 Å, with its neighbours 1 Mo at 1.70 Å", "adatom's_Bader_charge_e": 0.59, "adatom's_Hirshfeld_moment_muB": 1.47, "cell's_moment_muB": 2.0, "highest_filled_and_lowest_empty_level_at_the_sampled_k_points_from_the_vacuum_eV": {"r²SCAN+rVV10": [-4.88, -4.16], "HSE06+D3(BJ)": [-5.16, -3.9]}, "adatom's_rough_share_of_the_motion_along_the_path": 0.03, "atoms_around_the_adatom_A": "Mo 0.00 0.00 0.00; H 0.18 -1.03 1.34; Si -0.03 -2.24 -0.82; Si -2.28 0.10 -0.93; Si 2.19 0.96 -0.66; H -2.38 0.57 0.53; Si 1.22 -0.69 -2.21; Si 0.42 2.72 -0.91; Si -1.38 1.86 -2.18; H -0.05 3.18 0.44; H 0.99 -3.22 -0.32; Si -0.11 0.54 -3.66"}, "other site 1": {"energy_over_the_lowest_site_eV": 0.725, "nearest_neighbours_A": "1 H at 1.68, 1 H at 2.09, 1 Si at 2.53, 1 Si at 2.54, 1 Si at 2.55, 1 Si at 2.65, 1 Si at 2.68", "height_over_the_clean_slab's_outermost_atom_A": -1.64, "most_displaced_atom_of_the_slab": "H, by 2.95 Å, with its neighbours 1 Mo at 1.68 Å", "adatom's_Bader_charge_e": 0.65, "adatom's_Hirshfeld_moment_muB": 1.43, "cell's_moment_muB": 2.0, "highest_filled_and_lowest_empty_level_at_the_sampled_k_points_from_the_vacuum_eV": {"r²SCAN+rVV10": [-4.57, -4.13]}, "atoms_around_the_adatom_A": "Mo 0.00 0.00 0.00; H -0.93 -0.96 1.03; H 1.46 -0.71 1.32; Si -0.81 -0.84 -2.25; Si -1.26 2.17 0.39; Si -2.36 0.43 -0.86; Si 2.27 -1.37 0.12; Si 0.48 -2.45 -0.98; Si 0.40 3.16 -1.01; Si 3.27 0.40 -1.06; Si 1.85 1.81 -2.30; Si 0.52 0.45 -3.71"}, "rearranged structure": {"energy_over_the_lowest_site_eV": -0.782, "place": "beneath the surface", "nearest_neighbours_A": "2 Si at 2.34, 2 Si at 2.37, 1 Si at 2.70, 4 Si at 2.72", "height_over_the_clean_slab's_outermost_atom_A": -2.78, "most_displaced_atom_of_the_slab": "Si, by 0.57 Å", "adatom's_Hirshfeld_moment_muB": 0.0, "highest_filled_and_lowest_empty_level_at_the_sampled_k_points_from_the_vacuum_eV": {"r²SCAN+rVV10": [-4.47, -3.83]}, "atoms_around_the_adatom_A": "Mo 0.00 0.00 0.00; Si -1.37 -1.37 -1.30; Si 1.37 1.37 -1.30; Si 1.21 -1.21 1.64; Si -1.21 1.21 1.64; Si 0.00 0.00 -2.70; Si 0.05 -2.71 0.29; Si -0.05 2.71 0.29; Si 2.71 -0.05 0.29; Si -2.71 0.05 0.29; H -1.44 1.44 3.09; H 1.44 -1.44 3.09"}, "structure with a surface bond to H opened": {"found": "Apart from the search, by a relaxation that began with the atom inside such a bond. Here one Si–H bond has gone from 1.49 to 3.70 Å, with that H 1.74 Å from the adatom. Any other method relaxed this structure.", "nearest_neighbours_A": "1 H at 1.74, 1 H at 2.00, 1 Si at 2.47, 1 Si at 2.60, 1 Si at 2.74", "height_over_the_clean_slab's_outermost_atom_A": 0.07, "most_displaced_atom_of_the_slab": "H, by 2.58 Å, with its neighbours 1 Mo at 1.74 Å", "adatom's_Hirshfeld_moment_muB": 3.29, "atoms_around_the_adatom_A": "Mo 0.00 0.00 0.00; H -0.01 0.11 1.74; H -1.31 -1.50 -0.07; Si 1.87 0.87 -1.35; Si -0.85 -1.91 -1.54; Si 0.09 -0.05 -2.74; Si 3.56 -0.86 -1.45; Si 0.85 -3.62 -1.46; H 1.18 -3.96 -0.05; H 3.97 -1.27 -0.08"}}, "clean_surface": {"band_edges_on_a_Γ_centred_2x2_mesh_from_the_vacuum_eV": {"r²SCAN+rVV10": [-5.19, -3.77], "HSE06+D3(BJ)": [-5.43, -3.59]}, "the_same_at_the_k_points_of_the_adatom's_runs,_which_can_miss_the_edges": {"r²SCAN+rVV10": [-5.24, -3.56], "HSE06+D3(BJ)": [-5.49, -3.37]}}, "free_atom": {"moment_muB": {"r²SCAN+rVV10": 6.0, "rev-vdW-DF2": 6.0, "PBEsol": 6.0, "HSE06+D3(BJ)": 6.0}}, "notes_on_the_results": {"doubts": ["The search's lowest site opens no bond of the surface's caps. A separate start, with the atom inside one of the surface's bonds to H, ended with one Si–H bond open, 0.95 eV higher in r²SCAN+rVV10. That is only a local minimum, and the search itself converged a lower one with such a bond open, 0.15 eV above its lowest site.", "The search in r²SCAN+rVV10 ended with a site or path that DFT hadn't converged and that might change a barrier.", "In r²SCAN+rVV10 the routes are those of an earlier round of the search. The last round's corrected potential lost one of them, or put its site or top at a point that DFT hadn't converged, within 0.1 eV.", "The search met a structure in which the atom has gone beneath the surface, or displaced or reacted with its atoms, and which is 0.78 eV lower in r²SCAN+rVV10. So any barriers are those of a metastable adatom, and the barrier to that structure, which wasn't calculated, may be lower.", "In r²SCAN+rVV10 a path between sites that is lower than the hop leads down into a rearranged structure, on the corrected potential. It wasn't counted as a hop, so the atom may well sink or react before it hops, and no rates are given.", "At the lowest site the atom lies within the top layers, with six or more of their atoms around it, so it is no ordinary adatom.", "At the saddle of the hop in another direction one Si–H bond has gone from 1.49 to 3.46 Å, with that H 1.70 Å from the adatom. So that barrier is of a move that breaks or stretches such a bond, and only the corrected potential says that it's remade afterwards.", "In r²SCAN+rVV10, rev-vdW-DF2, PBEsol and HSE06+D3(BJ) the spin differs between a site and its saddle. The barrier assumes that it changes freely, and a crossing of the two states elsewhere on the path could lie higher."]}, "run_times": ["r²SCAN+rVV10 relaxation of a clean slab (80 atoms): 49 s on 16 vCPUs (AMD EPYC).", "search for sites and paths on the learned potential PET-MAD-S v1.6.0 (81 atoms): 604 s on 8 vCPUs (AMD EPYC).", "r²SCAN+rVV10 single points that steer the search in the DFT code, 199 runs (81 atoms): 59 to 350 s each on 16 vCPUs (AMD EPYC, AMD EPYC 9755, AMD EPYC 9R45, Intel Xeon, Intel Xeon 6975P-C, Intel Xeon Platinum 8488C).", "search for sites and paths on the learned potential PET-OMat-S v1.0.0, corrected to the DFT points so far, 4 runs (81 atoms): 3,876 to 7,002 s each on 8 vCPUs (AMD EPYC).", "r²SCAN+rVV10 points that settle a minimum, and its search for lower states, in the DFT code, 6 runs (81 atoms): 207 to 704 s each on 16 vCPUs (AMD EPYC).", "r²SCAN+rVV10 points that settle a saddle, and its search for lower states, in the DFT code, 41 runs (81 atoms): 150 to 2,393 s each on 16 vCPUs (AMD EPYC, AMD EPYC 9755, Intel Xeon).", "search for sites and paths on the learned potential PET-OMat-S v1.0.0, corrected to the DFT points so far, 14 runs (81 atoms): 2,820 to 11,465 s each on 16 vCPUs (AMD EPYC, Intel Xeon).", "r²SCAN+rVV10 single point of a clean slab, with the search for lower states, in the DFT code (80 atoms): 44 s on 16 vCPUs (AMD EPYC).", "r²SCAN+rVV10 states of a free atom in the DFT code (1 atoms): 32 s on 8 vCPUs (AMD EPYC).", "r²SCAN+rVV10 single point of a clean slab, for its band edges, in the DFT code (80 atoms): 6 s on one H200.", "r²SCAN+rVV10 points that settle a minimum, and its search for lower states, in the DFT code, 2 runs (81 atoms): 37 to 67 s each on one H100.", "rev-vdW-DF2 relaxation of a clean slab, 2 runs (80 atoms): 25 to 51 s each on 16 vCPUs (AMD EPYC).", "rev-vdW-DF2 points that settle a minimum, and its search for lower states, in the DFT code (81 atoms): 30 s on one H100.", "PBEsol relaxation of a clean slab, 2 runs (80 atoms): 16 to 35 s each on 16 vCPUs (AMD EPYC).", "PBEsol points that settle a minimum, and its search for lower states, in the DFT code (81 atoms): 31 s on one H100.", "r²SCAN+rVV10 single points for the adatom's vibrations in the DFT code, 2 runs (81 atoms): 105 to 299 s each on 16 vCPUs (AMD EPYC 9755, Intel Xeon 6975P-C).", "rev-vdW-DF2 single point of a clean slab, with the search for lower states, in the DFT code (80 atoms): 38 s on 16 vCPUs (AMD EPYC).", "rev-vdW-DF2 states of a free atom in the DFT code (1 atoms): 24 s on 8 vCPUs (AMD EPYC).", "rev-vdW-DF2 points that settle a minimum, and its search for lower states, in the DFT code (81 atoms): 301 s on 16 vCPUs (AMD EPYC 9755).", "rev-vdW-DF2 points that settle a saddle, and its search for lower states, in the DFT code, 2 runs (81 atoms): 246 to 372 s each on 16 vCPUs (AMD EPYC, Intel Xeon).", "PBEsol single point of a clean slab, with the search for lower states, in the DFT code (80 atoms): 31 s on 16 vCPUs (AMD EPYC).", "PBEsol states of a free atom in the DFT code (1 atoms): 13 s on 8 vCPUs (AMD EPYC).", "PBEsol points that settle a minimum, and its search for lower states, in the DFT code (81 atoms): 264 s on 16 vCPUs (Intel Xeon).", "PBEsol points that settle a saddle, and its search for lower states, in the DFT code, 2 runs (81 atoms): 195 to 216 s each on 16 vCPUs (Intel Xeon, Intel Xeon 6975P-C).", "HSE06+D3(BJ) single point of a clean slab, with the search for lower states, in the DFT code (80 atoms): 23 s on one H200.", "HSE06+D3(BJ) states of a free atom in the DFT code (1 atoms): 25 s on 8 vCPUs (AMD EPYC).", "HSE06+D3(BJ) single point of a clean slab, for its band edges, in the DFT code (80 atoms): 9 s on one H200.", "HSE06+D3(BJ) single points, with the search for lower states, in the DFT code (81 atoms): 2,885 s on 32 vCPUs (AMD EPYC 9755)."]}